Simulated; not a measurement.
{"formula": "BaMgIrO6", "space_group": "P312", "property": "Bader charges", "method": {"name": "r²SCAN, with Bader's analysis of the density", "program": "our DFT code", "known_error": "In our tests on over 100 crystals, our DFT code's and VASP's mean charges of an element differed by 0.01 e in the median, and by about 0.3 e at most, in perchlorates, where our DFT code's match a calculation with all the electrons."}, "notes": ["A Bader charge is not an oxidation state: in a salt it's usually smaller, and in an alloy it also counts how the atoms share the space.", "Our own script averages the atoms' charges, and gives any maximum of the density on a bond between two like atoms of a non-metal or metalloid to those atoms.", "The values leave out spin–orbit coupling.", "The remaining notes are on the crystal's structure and ground state.", "With spin–orbit coupling a gap in r²SCAN is usually too narrow, so it needn't be nearer the real one than the gap without.", "The magnetic orders were compared without spin–orbit coupling, which is strong on Ir, and can change which is lowest.", "r²SCAN can choose the wrong magnetic order, or give one to a crystal that really has none."], "caution": "The crystal's structure or ground state is in some doubt; see the notes after the results.", "values": {"mean_charges_e": {"Ba": 1.71, "Mg": 1.76, "Ir": 2.59, "O": -1.01}, "mean_basin_volumes_Å3": {"Ba": 25.7, "Mg": 4.5, "Ir": 9.8, "O": 15.7}}, "structure": {"cell": {"a": 5.275, "c": 5.582}, "sites": [["Ba", "1a", 0, 0, 0], ["Mg", "1d", "1/3", "2/3", 0.5], ["Ir", "1f", "2/3", "1/3", 0.5], ["O", "6l", 0.4047, 0.0252, 0.6942]], "relaxed_in": "r²SCAN", "starting_structure": "a calculated one from the Alexandria database"}, "ground_state": {"method": "r²SCAN", "program": "our DFT code", "energy_above_hull_meV_per_atom": 162, "magnetic_order": "antiferromagnetic"}, "notes_on_the_results": {"notes": ["The remaining notes are on the crystal's structure and ground state.", "Without a U, the gap in r²SCAN of a compound with moments on an open d shell can be several times too narrow."]}, "run_times": {"this_property": ["Our DFT code, r²SCAN single point with Bader charges (18 atoms, 500 k-points, spin-polarised): 2.9 min on 16 vCPUs (Intel Xeon)."]}}